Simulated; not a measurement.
{"subject": "Diffusion of one Ni adatom at a close-packed step of Au(100)", "series": ["Adatoms at a close-packed step of Au(100), in which the adatom changes", "Ni adatoms at a close-packed step of metals' fcc (100) faces, in which the substrate's metal changes"], "substrate": "The cell has Au₈₀ and one adatom, in 11.60 × 13.29 Å at 84°, and is 24.1 Å high. It was cut from the fcc crystal (a = 4.101 Å in r²SCAN+rVV10), with close-packed rows along x, and its lowest 40 atoms are held. The slab is the vicinal (9 1 1) face, whose straight steps have no kinks and lie only four or five rows apart. The clean slab was relaxed in each semilocal method, also from one random shake, which found nothing lower by over 0.02 eV. No other reconstruction was tried, whatever the real face does.", "method": {"r²SCAN+rVV10": "Plane-wave PAW in the DFT code, with a cutoff of 510 eV (the middle of a smooth one), 3 × 3 k-points centred on Γ, Gaussian smearing of 0.15 eV extrapolated to zero, and a dipole correction. Spin is collinear, with a free moment. Each site and saddle is converged to 0.03 eV/Å on DFT's own forces, and each saddle's DFT curvature along its path is negative or nearly zero, unless a doubt says otherwise. Forces had an SCF tolerance of 1e-6 eV an atom, which is looser than the default. Each energy had the default, and the program's search for lower electronic states.", "PBEsol": "Converged in the same way at its own lattice constant (-0.4%), with a cutoff of 420 eV. r²SCAN+rVV10's points didn't give its barriers, so it had a search of its own, from those paths.", "RPBE": "Converged in the same way at its own lattice constant (+2.4%), with a cutoff of 420 eV. Its points began at r²SCAN+rVV10's, and it had no search of its own for other sites or paths.", "search": "The learned potential PET-OMat-S v1.0.0, corrected to this case's 30 r²SCAN+rVV10 points, proposed the structures. From 19 unlike places it found 4 sites and traced 6 paths between sites, and 1 exchange with one surface atom, of which DFT followed the lowest if it came within about 0.6 eV of the hops. Every energy here is DFT's, but which sites a saddle joins, and the stability of each point in other directions, rest on that corrected potential.", "left_out": "The energies have no zero-point or thermal part, and no spin–orbit coupling. The cell is neutral, and the surface has no defects but those named."}, "known_errors": ["Against 5 measured barriers along steps, r²SCAN+rVV10's median error is 35% (0.27 eV), and against 10 measured Ehrlich–Schwoebel barriers it is 0.15 eV (120% of their mean size), with 0.68 eV the worst. PBEsol's are 39% and 136%, and RPBE's 30% and 98%. Always guessing the median measured value would err by 18% and 0.05 eV (44%), so both miss our marks. It was noticed afterwards that one measured descent probably counts from a trap at the step's brink. Counted so, r²SCAN+rVV10's median error falls to 0.10 eV (85%), which still misses. Real steps have kinks, at which descent can be easier. On flat faces, mostly of metals, r²SCAN+rVV10's barriers have a median error of 26% against 87 measurements, which misses our mark of 20%.", "Against 26 measured adsorption energies of metal atoms, nearly all on metals, r²SCAN+rVV10's median error is 26% (0.53 eV; always guessing the measured median gives 15%), and it binds too strongly in 21. That misses our mark of 10%.", "A harder search from other starts, begun on another potential, was made for 7 random cases of this sort (1 slower one had not ended, and may do worse). It changed none of 27 barriers by over 0.03 eV, and 1 more had a value in only one of the searches. Rearranged structures are only met by chance, and it met one over 0.1 eV below the usual search's lowest in none of those cases.", "In 4 random cases at steps, one more layer with a finer k-mesh and more vacuum changed barriers by a mean of 0.02 eV (4% of their mean size) and at most 0.05 eV, and adsorption energies by a mean of 0.01 eV (1% or less of their mean size) and at most 0.01 eV. It changed one case's Ehrlich–Schwoebel barriers by more, from +0.09 to -0.06 eV by a hop, and from -0.07 to -0.16 by exchange. Wider terraces weren't tried. "], "meanings": "An adsorption energy is from the clean slab and the free atom, and is negative where the atom binds. The terrace's hop runs along the step, between the first and second rows behind the edge's own. A barrier for descending counts from the lowest site at the brink, or from the terrace's if the brink has none. An Ehrlich–Schwoebel barrier is the descent's saddle less that of the terrace's hop. In an exchange the adatom takes the place of an atom of the edge, and pushes it out to the step's foot. Exchange on the terrace and along the foot isn't covered, though on some (100) faces it is the terrace's easier move.", "energies_eV": {"barrier for hopping on the terrace": {"r²SCAN+rVV10": 0.919, "PBEsol": 1.126, "RPBE": 0.9}, "barrier for hopping along the step's foot": {"r²SCAN+rVV10": 0.604, "PBEsol": 0.712, "RPBE": 0.565}, "barrier for descending by a hop": {"r²SCAN+rVV10": 1.109, "PBEsol": 1.347, "RPBE": 1.023}, "Ehrlich–Schwoebel barrier, by a hop": {"r²SCAN+rVV10": 0.176, "PBEsol": 0.193, "RPBE": 0.094}, "barrier for descending by exchange": {"r²SCAN+rVV10": 0.337, "PBEsol": 0.339, "RPBE": 0.123}, "Ehrlich–Schwoebel barrier, by exchange": {"r²SCAN+rVV10": -0.595, "PBEsol": -0.815, "RPBE": -0.806}, "energy at the step's foot, from the terrace": {"r²SCAN+rVV10": -0.193, "PBEsol": -0.208, "RPBE": -0.13}, "adsorption energy at the step's foot": {"r²SCAN+rVV10": -3.849, "PBEsol": -4.375, "RPBE": -3.109}}, "agreement_between_methods": ["The barrier for hopping along the step's foot spans 0.147 eV among these 3 methods, or 23% of their mean size.", "The adsorption energy at the step's foot spans 1.266 eV among these 3 methods, or 34% of their mean size.", "Of descent by a hop and descent by exchange, descent by exchange is lower in r²SCAN+rVV10, PBEsol and RPBE.", "They agree on the sign of each energy that more than one of them gives."], "rates_per_second": {"about": "At 25, 100, 250 and 400 °C, for crossing one copy of that saddle from the site that its barrier counts from, by transition-state theory with no tunnelling or recrossing. Every method takes r²SCAN+rVV10's prefactors, which treat the adatom alone, on a held slab, as a quantum harmonic oscillator. The prefactors haven't been checked against measurements, and an error of 0.1 eV in a barrier changes a rate 49-fold at 25 °C and 5.6-fold at 400 °C.", "hopping on the terrace": {"prefactor": "4.7e12, 4.7e12, 4.6e12, 4.6e12 (from vibrations of 4.7, 5.2 and 5.5 THz at the site, and 4.9 and 5.9 THz across the saddle)", "r²SCAN+rVV10": "1.4e-3, 1.8e0, 6.5e3, 6.1e5", "PBEsol": "4.4e-7, 2.9e-3, 6.6e1, 1.7e4", "RPBE": "2.9e-3, 3.3e0, 9.9e3, 8.5e5", "fastest_over_slowest": "6.6e3, 1.1e3, 1.5e2, 49"}, "hopping along the step's foot": {"prefactor": "5.4e12, 5.4e12, 5.3e12, 5.3e12 (from vibrations of 4.4, 4.8 and 5.1 THz at the site, and 3.4 and 6.1 THz across the saddle)", "r²SCAN+rVV10": "3.3e2, 3.7e4, 8.1e6, 1.6e8", "PBEsol": "5.0e0, 1.3e3, 7.4e5, 2.5e7", "RPBE": "1.5e3, 1.3e5, 1.9e7, 3.1e8", "fastest_over_slowest": "3.1e2, 97, 26, 13"}, "descending by a hop": {"prefactor": "4.8e12, 4.7e12, 4.7e12, 4.7e12 (from vibrations of 4.7, 5.3 and 5.3 THz at the site, and 4.8 and 5.9 THz across the saddle)", "r²SCAN+rVV10": "8.6e-7, 5.0e-3, 9.8e1, 2.3e4", "PBEsol": "8.1e-11, 3.0e-6, 5.0e-1, 3.9e2", "RPBE": "2.4e-5, 7.2e-2, 6.6e2, 1.0e5", "fastest_over_slowest": "3.0e5, 2.4e4, 1.3e3, 2.7e2"}, "descending by exchange": {"prefactor": "4.7e12, 4.7e12, 4.6e12, 4.6e12 (assumed to be that for hopping on the terrace, so these rates may be tenfold off or more)", "note": "The barrier is under 3 kT from 250 °C in RPBE. The motion is then no longer by separate hops, and the rate is only a scale.", "r²SCAN+rVV10": "9.5e6, 1.3e8, 2.6e9, 1.4e10", "PBEsol": "8.8e6, 1.2e8, 2.5e9, 1.3e10", "RPBE": "3.9e10, 1.0e11, 3.0e11, 5.5e11", "fastest_over_slowest": "4.5e3, 8.3e2, 1.2e2, 41"}}, "sites_and_saddles_in_r²SCAN+rVV10": {"terrace site": {"nearest_neighbours_A": "3 Au at 2.50, 1 Au at 2.51", "distance_beyond_the_edge's_row_A": -4.25, "height_over_the_edge's_row_A": 1.41, "most_displaced_atom_of_the_slab": "Au, by 0.18 Å", "adatom's_Bader_charge_e": 0.41, "adatom's_Hirshfeld_moment_muB": 1.06, "cell's_moment_muB": 1.04, "change_in_the_work_function_eV": -0.15, "atoms_around_the_adatom_A": "Ni 0.00 0.00 0.00; Au -1.54 -1.33 -1.44; Au -1.57 1.67 -1.00; Au 1.59 1.65 -1.00; Au 1.57 -1.32 -1.44; Au 0.01 0.48 -3.20"}, "saddle on the terrace": {"energy_over_the_terrace_site_eV": 0.919, "nearest_neighbours_A": "2 Au at 2.43", "distance_beyond_the_edge's_row_A": -4.24, "height_over_the_edge's_row_A": 1.97, "most_displaced_atom_of_the_slab": "Au, by 0.19 Å", "adatom's_Bader_charge_e": 0.4, "adatom's_Hirshfeld_moment_muB": 1.24, "cell's_moment_muB": 1.19, "change_in_the_work_function_eV": -0.34, "adatom's_rough_share_of_the_motion_along_the_path": 0.92, "atoms_around_the_adatom_A": "Ni 0.00 0.00 0.00; Au 0.00 1.83 -1.60; Au 0.00 -1.33 -2.04; Au 2.90 1.63 -1.59; Au -2.89 1.65 -1.59; Au -2.89 -1.16 -1.99; Au 2.89 -1.17 -2.00; Au -1.43 0.56 -3.82; Au 1.43 0.56 -3.82"}, "site at the brink": {"energy_over_the_terrace_site_eV": -0.013, "nearest_neighbours_A": "2 Au at 2.49, 1 Au at 2.51, 1 Au at 2.52", "distance_beyond_the_edge's_row_A": -1.4, "height_over_the_edge's_row_A": 1.34, "most_displaced_atom_of_the_slab": "Au, by 0.16 Å", "adatom's_Bader_charge_e": 0.4, "adatom's_Hirshfeld_moment_muB": 1.05, "cell's_moment_muB": 1.03, "change_in_the_work_function_eV": -0.15, "atoms_around_the_adatom_A": "Ni 0.00 0.00 0.00; Au -1.56 -1.35 -1.39; Au 1.57 -1.35 -1.39; Au 1.51 1.70 -1.08; Au -1.51 1.70 -1.08; Au 0.00 0.53 -3.18"}, "saddle of the descent by a hop": {"energy_over_the_terrace_site_eV": 1.095, "nearest_neighbours_A": "2 Au at 2.43", "distance_beyond_the_edge's_row_A": 0.52, "height_over_the_edge's_row_A": 1.82, "most_displaced_atom_of_the_slab": "Au, by 0.15 Å", "adatom's_Bader_charge_e": 0.37, "adatom's_Hirshfeld_moment_muB": 1.26, "cell's_moment_muB": 1.23, "change_in_the_work_function_eV": -0.42, "adatom's_rough_share_of_the_motion_along_the_path": 0.98, "atoms_around_the_adatom_A": "Ni 0.00 0.00 0.00; Au 1.59 -0.25 -1.83; Au -1.59 -0.25 -1.82; Au 0.00 1.69 -3.30; Au 1.45 -3.08 -2.19; Au -1.45 -3.09 -2.20; Au 0.00 -1.24 -3.98"}, "saddle of the descent by exchange": {"energy_over_the_terrace_site_eV": 0.324, "nearest_neighbours_A": "1 Au at 2.43, 1 Au at 2.46, 1 Au at 2.51, 1 Au at 2.52, 1 Au at 2.64", "distance_beyond_the_edge's_row_A": -1.08, "height_over_the_edge's_row_A": 0.45, "most_displaced_atom_of_the_slab": "Au, by 1.15 Å, with its neighbours 1 Ni at 2.43, 1 Au at 2.67, 1 Au at 2.77, 1 Au at 2.79 Å", "adatom's_Bader_charge_e": 0.44, "adatom's_Hirshfeld_moment_muB": 0.99, "cell's_moment_muB": 0.95, "change_in_the_work_function_eV": -0.04, "adatom's_rough_share_of_the_motion_along_the_path": 0.42, "atoms_around_the_adatom_A": "Ni 0.00 0.00 0.00; Au -1.21 2.10 0.24; Au -1.11 -2.14 -0.48; Au 0.63 0.12 -2.43; Au 2.24 1.13 -0.21; Au 1.92 -1.72 -0.56; Au -2.14 0.07 -2.18; Au 0.61 2.96 -1.70; Au -3.78 1.20 -0.24; Au 0.53 -2.82 -2.79"}, "site at the step's foot": {"energy_over_the_terrace_site_eV": -0.193, "nearest_neighbours_A": "1 Au at 2.51, 1 Au at 2.52, 1 Au at 2.58, 1 Au at 2.59, 1 Au at 2.72", "distance_beyond_the_edge's_row_A": 2.91, "height_over_the_edge's_row_A": -0.41, "most_displaced_atom_of_the_slab": "Au, by 0.24 Å", "adatom's_Bader_charge_e": 0.44, "adatom's_Hirshfeld_moment_muB": 1.06, "cell's_moment_muB": 1.05, "change_in_the_work_function_eV": -0.1, "atoms_around_the_adatom_A": "Ni 0.00 0.00 0.00; Au 1.61 -1.03 -1.63; Au -1.62 -1.04 -1.62; Au -1.48 1.81 -1.10; Au 1.47 1.83 -1.09; Au -0.01 -2.72 -0.03; Au -0.01 0.60 -3.42; Au 2.92 -2.97 -0.01; Au -2.94 -2.97 -0.02"}, "saddle along the step's foot": {"energy_over_the_terrace_site_eV": 0.411, "nearest_neighbours_A": "1 Au at 2.42, 1 Au at 2.67, 2 Au at 2.69", "distance_beyond_the_edge's_row_A": 2.44, "height_over_the_edge's_row_A": 0.13, "most_displaced_atom_of_the_slab": "Au, by 0.44 Å", "adatom's_Bader_charge_e": 0.44, "adatom's_Hirshfeld_moment_muB": 1.11, "cell's_moment_muB": 1.1, "change_in_the_work_function_eV": -0.16, "adatom's_rough_share_of_the_motion_along_the_path": 0.81, "atoms_around_the_adatom_A": "Ni 0.00 0.00 0.00; Au 0.03 -0.54 -2.36; Au 0.02 2.24 -1.45; Au -1.40 -2.25 -0.45; Au 1.46 -2.22 -0.44; Au -2.90 -0.38 -1.92; Au 2.96 -0.37 -1.92; Au -2.86 2.39 -1.61; Au 2.91 2.40 -1.62"}}, "clean_surface": {"work_function_eV": {"r²SCAN+rVV10": 5.13, "PBEsol": 5.18, "RPBE": 4.89}}, "free_atom": {"moment_muB": {"r²SCAN+rVV10": 2.0, "PBEsol": 2.0, "RPBE": 2.0}}, "run_times": ["r²SCAN+rVV10 relaxation of a bulk metal in the DFT code (1 atoms): 8 s on 8 vCPUs (AMD EPYC).", "r²SCAN+rVV10 relaxation of a clean slab (80 atoms): 1,035 s on 16 vCPUs (AMD EPYC 9755).", "search for sites and paths on the learned potential PET-OMat-S v1.0.0 (81 atoms): 191 s on 8 vCPUs (Intel Xeon).", "r²SCAN+rVV10 single points that steer the search in the DFT code, 9 runs (81 atoms): 19 to 45 s each on one H100.", "search for sites and paths on the learned potential PET-OMat-S v1.0.0, corrected to the DFT points so far, 6 runs (81 atoms): 126 to 682 s each on 8 vCPUs (AMD EPYC, Intel Xeon).", "r²SCAN+rVV10 points that settle a minimum, and its search for lower states, in the DFT code, 3 runs (81 atoms): 49 to 103 s each on one H100.", "r²SCAN+rVV10 points that settle a saddle, and its search for lower states, in the DFT code, 4 runs (81 atoms): 87 to 118 s each on one H100.", "r²SCAN+rVV10 single point of a clean slab, with the search for lower states, in the DFT code (80 atoms): 43 s on one H100.", "r²SCAN+rVV10 states of a free atom in the DFT code (1 atoms): 150 s on 8 vCPUs (AMD EPYC).", "r²SCAN+rVV10 single points for the adatom's vibrations in the DFT code, 6 runs (81 atoms): 77 to 109 s each on one H100.", "PBEsol relaxation of a bulk metal in the DFT code (1 atoms): 7 s on 8 vCPUs (AMD EPYC).", "PBEsol relaxation of a clean slab, 2 runs (80 atoms): 87 to 817 s each on 16 vCPUs (Intel Xeon 6975P-C, Intel Xeon Platinum 8488C).", "PBEsol single point of a clean slab, with the search for lower states, in the DFT code (80 atoms): 424 s on 16 vCPUs (Intel Xeon 6975P-C).", "PBEsol states of a free atom in the DFT code (1 atoms): 58 s on 8 vCPUs (AMD EPYC).", "PBEsol points that settle a minimum, and its search for lower states, in the DFT code, 3 runs (81 atoms): 29 to 31 s each on one H100.", "PBEsol points that settle a saddle, and its search for lower states, in the DFT code, 5 runs (81 atoms): 37 to 54 s each on one H100.", "PBEsol single points that steer the search in the DFT code, 3 runs (81 atoms): 17 to 18 s each on one H100.", "RPBE relaxation of a bulk metal in the DFT code (1 atoms): 7 s on 8 vCPUs (AMD EPYC).", "RPBE relaxation of a clean slab, 2 runs (80 atoms): 122 to 603 s each on 16 vCPUs (AMD EPYC 9755).", "RPBE single point of a clean slab, with the search for lower states, in the DFT code (80 atoms): 672 s on 16 vCPUs (AMD EPYC 9755).", "RPBE states of a free atom in the DFT code (1 atoms): 18 s on 8 vCPUs (AMD EPYC).", "RPBE points that settle a minimum, and its search for lower states, in the DFT code, 3 runs (81 atoms): 28 to 30 s each on one H100.", "RPBE points that settle a saddle, and its search for lower states, in the DFT code, 4 runs (81 atoms): 45 to 63 s each on one H100."]}